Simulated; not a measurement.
{"formula": "K2OsBr6", "space_group": "C2/m", "property": "electric field gradients and quadrupole couplings", "method": {"name": "r²SCAN+rVV10", "program": "dft", "known_error": "These runs use the DFT code's usual PAW data, as the ground state did."}, "notes": ["The gradients are for atoms at rest. Vzz is the tensor's principal value of largest size. A coupling is the size of eQVzz/h, for the isotope's tabulated quadrupole moment Q (Stone, IAEA, INDC(NDS)-0833, 2021). A site's number counts its element's sites in the structure's order.", "Spin–orbit coupling is left out, which can move the gradients at and beside Os. In our tests it moved some heavy elements' by next to nothing, and Bi's in Bi₂Se₃ by over half.", "We haven't compared a gradient at Os with measurement, so the known error doesn't cover it.", "The gradients are those of the magnetic state, whose order, uneven filling of the orbitals or slight distortion can give a site a gradient or an asymmetry that the structure's symmetry forbids. Where it makes a site's atoms differ, the largest is given. An NQR line leaves out the hyperfine field of that order, which would split it.", "The gradient at Os depends on how its open d shell is filled, which spin–orbit coupling, left out here, can change. In our tests on four salts of Fe with nearly degenerate d orbitals, the splittings were mostly 1.6 to 3 times too large.", "The remaining notes are on the crystal's structure and ground state.", "Without a U, the gap in r²SCAN+rVV10 of a compound with moments on an open d shell can be several times too narrow.", "The magnetic orders were compared without spin–orbit coupling, which is strong on Os, and can change which is lowest.", "r²SCAN+rVV10 can choose the wrong magnetic order, or give one to a crystal that really has none."], "caution": "The crystal's structure or ground state is in some doubt; see the notes after the results.", "structure": {"cell": {"a": 12.057, "b": 7.379, "c": 7.605, "beta": 128.09}, "sites": [["K", "4i", 0.2485, 0, 0.7353], ["Os", "2a", 0, 0, 0], ["Br", "4i", 0.2559, 0, 0.303], ["Br", "8j", 0.03, 0.2386, 0.798]], "relaxed_in": "r²SCAN+rVV10", "starting_structure": "a calculated one from the Open Quantum Materials Database"}, "values": {"sites": {"K": {"Vzz_1e21_V_per_m2": -0.44, "asymmetry": 0.42, "isotope": "39K", "quadrupole_coupling_size_MHz": 0.637, "highest_NQR_line_MHz": 0.327}, "Os": {"Vzz_1e21_V_per_m2": 34.7, "asymmetry": 0.1, "Vzz_axis": "towards a neighbouring Br", "isotope": "189Os", "quadrupole_coupling_size_MHz": 722, "highest_NQR_line_MHz": 361}, "Br1": {"Vzz_1e21_V_per_m2": 34.8, "asymmetry": 0.06, "isotope": "79Br", "quadrupole_coupling_size_MHz": 260, "highest_NQR_line_MHz": 130}, "Br2": {"Vzz_1e21_V_per_m2": 36.2, "asymmetry": 0.2, "isotope": "79Br", "quadrupole_coupling_size_MHz": 270, "highest_NQR_line_MHz": 136}}}, "ground_state": {"method": "r²SCAN+rVV10", "program": "dft", "energy_above_hull_meV_per_atom": 0, "magnetic_order": "antiferromagnetic"}, "notes_on_the_results": {"notes": ["By Löwdin's projections in the DFT code, Os's d orbitals hold 6.52 electrons, and dxy + dx²−y² − (dxz + dyz)/2 − dz² is +0.63, with z along the axis of Vzz. These counts move charge from anions to cations, so they compare only between sites with like neighbours, and to about 0.03 electron. A positive imbalance makes Vzz more positive, but uneven p orbitals, which aren't counted, often outweigh it.", "The remaining notes are on the crystal's structure and ground state.", "By the formula's charges, its Os has four 5d electrons, and in an octahedron spin–orbit coupling usually leaves such an ion with no moment (J = 0). So the real crystal may well have no moments on Os, and no order of them. In our tests K₂OsBr₆ and Ba₂YIrO₆ kept their moments even with the coupling, though both are really non-magnetic (Warzanowski et al., doi:10.1103/PhysRevB.108.125120, 2023; and Hammerath et al., arXiv:1707.06027, 2017)."]}, "run_times": {"this_property": ["r²SCAN+rVV10 single point with electric field gradients (18 atoms, 72 k-points, spin-polarised): 3.5 min on 4 vCPUs (Intel Xeon).", "r²SCAN+rVV10 single point (18 atoms, 72 k-points, spin-polarised): 76 s on 16 vCPUs (Intel Xeon).", "Together these used 34 vCPU-minutes."]}}